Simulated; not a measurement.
{"formula": "AgAlSnSe4", "space_group": "I-4", "property": "effective masses", "method": {"name": "r²SCAN+rVV10 without spin–orbit coupling or phonons, as the bare bands' conductivity masses, averaged over each edge's carriers at 300 K", "program": "The DFT code and BoltzTraP2 26.3.1", "known_error": "In our tests against HSE06 with spin–orbit coupling, r²SCAN's mean masses were 8% off for the electrons of 12 semiconductors and 13% off for the holes of nine, which were mostly too light."}, "notes": ["A carrier's mass is the harmonic mean over directions.", "The distance to the next band is the least at one k-point, among the states within 0.1 eV of the edge.", "Spin–orbit coupling on its heavy atoms can change the masses markedly.", "Spin–orbit coupling splits a degenerate valence top, and can make the holes' density-of-states mass lighter.", "The remaining notes are on the crystal's structure and ground state.", "r²SCAN+rVV10 puts Cu's and Ag's filled d levels too high, so such a compound's gap is typically 0.6 to 1.1 eV too narrow, and can close."], "structure": {"cell": {"a": 5.907, "c": 10.712}, "sites": [["Ag", "2a", 0, 0, 0], ["Al", "2c", 0, 0.5, 0.25], ["Sn", "2b", 0, 0, 0.5], ["Se", "8g", 0.2465, 0.2402, 0.3563]], "relaxed_in": "r²SCAN+rVV10", "starting_structure": "a calculated one from the Materials Project"}, "values": {"electron_mass_mₑ": 0.22, "electron_masses_by_direction_mₑ": {"in the ab plane": 0.18, "along c": 0.34}, "electron_density_of_states_mass_mₑ": 0.21, "effective_density_of_conduction_states_at_300_K_per_cm3": 2.5e+18, "conduction_bottom_at": "Γ", "distance_to_the_next_conduction_band_eV": 1.68, "hole_mass_mₑ": 0.98, "hole_masses_by_direction_mₑ": {"in the ab plane": 0.92, "along c": 1.1}, "hole_density_of_states_mass_mₑ": 1.9, "effective_density_of_valence_states_at_300_K_per_cm3": 6.6e+19, "valence_top_at": "Γ", "distance_to_the_next_valence_band_eV": 0.0}, "ground_state": {"method": "r²SCAN+rVV10", "program": "dft", "energy_above_hull_meV_per_atom": 14, "magnetic_order": "none"}, "notes_on_the_results": {"notes": ["Two bands meet at the valence top."]}, "run_times": {"this_property": ["r²SCAN+rVV10 single point with band energies, 2 runs (7 atoms, 4×4×4 k-mesh): 12 s (bands at 48 k-points) and 24 s (bands at 94 k-points) on 4 vCPUs (AMD EPYC).", "r²SCAN+rVV10 single point with band energies, 4 runs (7 atoms, 4×4×4 k-mesh): from 11 s to 18 s (both of those: bands at 320 k-points) on 16 vCPUs (AMD EPYC), summing to 62 s.", "BoltzTraP2, band interpolation and Boltzmann transport (7 atoms, 4 bands, 658 irreducible k-points): 28 s on 4 vCPUs (Intel Xeon).", "Together these used 21 vCPU-minutes."]}}